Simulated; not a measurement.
{"formula": "YbTi2Al20", "space_group": "Fd-3m", "property": "relaxed structure and formation energy", "method": {"name": "r²SCAN", "program": "dft", "known_error": "On alloys and other crystals with few anions or none in our tests, it missed measured formation enthalpies by 0.05 eV per atom and volumes by 1.5% on average."}, "notes": ["A learned potential took the relaxation's first steps, and DFT finished it. No distortion of lower symmetry was looked for, except any that an order of spins or orbitals brings, so the crystal may be unstable against one.", "The values with spin–orbit coupling rest on a further run, with no atom moved. All the others leave it out.", "The hull is built from a list of measured and predicted phases of these elements, in the same method. Most of those were relaxed by a learned potential and then loosely by DFT, which in a few left the potential's cell as it was.", "In our tests the cohesive energies of 22 transition metals missed by 0.4 eV per atom on average, and a compound carries its elements' errors in proportion.", "The states at the Fermi level are averaged over about 0.1 eV.", "A label such as Al1 counts that element's sites, in the structure's order.", "The formation energy is relative to fcc Yb, ω-Ti (lower in r²SCAN than its usual form) and fcc Al.", "Our list of phases has no other structure of this formula, so none was compared.", "r²SCAN binds trivalent Yb too weakly, by about 0.6 eV for each Yb atom beyond its usual error, and divalent YbCl₂ by 0.4, in our tests against measurement. It also puts Yb's filled 4f levels too high, which narrows the gap of a compound of divalent Yb or closes it."], "structure": {"origin_choice": 2, "cell": {"a": 14.552}, "sites": [["Yb", "8a", 0.125, 0.125, 0.125], ["Ti", "16d", 0.5, 0.5, 0.5], ["Al", "16c", 0, 0, 0], ["Al", "48f", 0.4864, 0.125, 0.125], ["Al", "96g", 0.0596, 0.0596, 0.3245]], "relaxed_in": "r²SCAN", "before_relaxation": {"source": "a measured one from the Crystallography Open Database", "space_group": "Fd-3m", "origin_choice": 2, "cell": {"a": 14.689}, "sites": [["Yb", "8a", 0.125, 0.125, 0.125], ["Ti", "16d", 0.5, 0.5, 0.5], ["Al", "16c", 0, 0, 0], ["Al", "48f", 0.4861, 0.125, 0.125], ["Al", "96g", 0.0598, 0.0598, 0.3241]]}}, "values": {"formation_energy_eV_per_atom": -0.234, "energy_above_hull_meV_per_atom": 0, "cohesive_energy_eV_per_atom": 3.85, "band_gap_eV": 0.0, "states_at_fermi_level_per_eV_per_atom": 0.35, "unenhanced_sommerfeld_coefficient_mJ_per_K2_per_mol_of_atoms": 0.82, "density_g_per_cm3": 3.48, "volume_Å3_per_atom": 16.75, "magnetic_order": "none", "formation_energy_with_spin_orbit_eV_per_atom": -0.235, "band_gap_with_spin_orbit_eV": 0.0, "states_at_fermi_level_with_spin_orbit_per_eV_per_atom": 0.37, "dimensions_of_bonding": 3, "is_polar": false, "nearest_neighbours_Å": {"Ti–Al": 2.58, "Al–Al": 2.69, "Yb–Al": 3.15}, "neighbours": {"Yb": "16 Al (4 at 3.15 and 12 at 3.20 Å)", "Ti": "12 Al (6 at 2.58 and 6 at 2.83 Å) [icosahedron]", "Al1": "12 Al at 3.10 Å and 2 Yb at 3.15 Å", "Al2": "2 Ti at 2.58 Å and 10 Al (2 at 2.71, 4 at 2.85 and 4 at 2.86 Å)", "Al3": "10 Al at 2.69 to 3.10 Å, 1 Ti at 2.83 Å and 1 Yb at 3.20 Å"}, "lowest_mixture_of_other_formulas": [{"formula": "Yb6Ti4Al43", "space_group": "P6_3/mcm", "share_of_atoms": 0.384, "formation_energy_eV_per_atom": -0.332}, {"formula": "Al", "share_of_atoms": 0.384}, {"formula": "TiAl3", "space_group": "I4/mmm", "share_of_atoms": 0.232, "formation_energy_eV_per_atom": -0.44}], "energy_above_that_mixture_meV_per_atom": -4}, "measured": ["Measured at 298 K: a = 14.689 Å (Kangas et al., Journal of Solid State Chemistry, 2012; COD 1562866). The relaxed volume is 2.8% smaller. In the measured cell, the relaxed fractional coordinates put every atom within 0.01 Å of its measured place.", "Measured: volume 17.23 Å³/atom (298 K, diffraction)."], "notes_on_the_results": {"notes": ["The relaxed crystal is itself among the listed phases, one from the Materials Project, and the Materials Project or the COD lists a sample in its space group.", "No moments survive from a start with parallel spins."]}, "run_times": {"relaxation_and_ground_state": ["The learned potential PET-MAD, first guess at the structure, which DFT may not use (46 atoms): 18 s on 4 vCPUs (AMD EPYC).", "r²SCAN single point (46 atoms, 16 k-points, spin-polarised): 85 s on 4 vCPUs (AMD EPYC).", "r²SCAN single point, 3 runs (46 atoms): from 14 s (4×4×4 k-mesh, light settings) to 50 s (4×4×4 k-mesh, spin-polarised, light settings) on 16 vCPUs (AMD EPYC), summing to 79 s.", "r²SCAN relaxation (46 atoms, 4×4×4 k-mesh, 4 steps): 52 s on 16 vCPUs (AMD EPYC).", "r²SCAN single point with band energies (46 atoms, 4×4×4 k-mesh, bands at 32 k-points): 25 s on 16 vCPUs (AMD EPYC).", "r²SCAN single point with density of states (46 atoms, 3×3×3 k-mesh, 6×6×6 k-mesh for the density of states): 22 s on 16 vCPUs (AMD EPYC).", "r²SCAN+SOC single point with density of states (46 atoms, 3×3×3 k-mesh, 6×6×6 k-mesh for the density of states): 4.2 min on 16 vCPUs (AMD EPYC).", "Together these used 2.0 vCPU-hours."]}}